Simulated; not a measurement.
{"formula": "La8ZnAl2", "space_group": "Immm", "property": "orbital make-up of the electronic states", "method": {"name": "r²SCAN, with Löwdin's projections of the states", "program": "our DFT code", "known_error": "In our tests on 61 crystals, our DFT code and VASP agreed within 0.05 eV on a centre and 1 point on a share nine times in ten, but another choice of orbitals often changes a share by 10 to 60% of itself, and typically moves a centre by 0.1 eV, or by 0.3 for an early metal's d and 0.7 for a metal's p."}, "notes": ["Our DFT code projects the states on free atoms' orbitals, made orthogonal by Löwdin's method, and our own script averages over energy, so counts and shares are approximate.", "A shell's centre is the mean energy of the middle 80% of its filled states, over all its element's atoms, and its marks are the means around their 10% and 90% points. Its count includes its share of the bonds, so a formally empty shell has one too.", "In our tests against measurement (in arXiv:1505.05245 and arXiv:2007.11150), r²SCAN put the d states of Zn and Cd 1.6 to 3.2 eV too high.", "Energies are from the Fermi level, and states are counted down to −12 eV, or −17 for La 5d, Zn 3d and Al 3p. A shell may have gaps between its marks, so its centre is a mean and needn't be a level. Weight in a distant band can pull a mark far out, and the centre too.", "Densities of states are of both spins, and are converged to about 5%, except beside narrow peaks and in dips. Those at the Fermi level are averaged over about 0.1 eV, so beside a steep edge they take in its tail.", "The rest of the states lies in shells that aren't named, such as most elements' outer s, or in no orbital, as between the atoms. Most metals' empty p shells aren't projected on, so their neighbours' counts and shares take in part of that weight.", "The d shell of La is wide enough to take in part of the neighbours' states, so its weight in the filled states and at the Fermi level can be too high.", "The f shell of La is empty in the free atom, so its count is mixed in from other states, and its weight in the filled states and at the Fermi level depends much on the projection."], "structure": {"cell": {"a": 5.146, "b": 8.902, "c": 14.924}, "sites": [["La", "4g", 0, 0.3371, 0], ["La", "4i", 0, 0, 0.1431], ["La", "8l", 0, 0.2229, 0.3485], ["Zn", "2b", 0, 0.5, 0.5], ["Al", "4j", 0.5, 0, 0.3007]], "relaxed_in": "r²SCAN", "starting_structure": "a calculated one from the Alexandria database"}, "values": {"filled_shells": {"La 5d": {"electrons_per_atom": 2.4, "centre_eV": -1.2, "lower_mark_eV": -3.5, "upper_mark_eV": -0.2}, "La 4f": {"electrons_per_atom": 0.1, "centre_eV": -0.83, "lower_mark_eV": -2.4, "upper_mark_eV": -0.1}, "Zn 3d": {"electrons_per_atom": 9.9, "centre_eV": -6.91, "lower_mark_eV": -6.9, "upper_mark_eV": -6.9}, "Al 3p": {"electrons_per_atom": 2.0, "centre_eV": -1.45, "lower_mark_eV": -2.2, "upper_mark_eV": -0.5}}, "states_at_the_fermi_level_per_eV_per_atom": 1.08, "mean_states_per_eV_per_atom_in_ranges_from_the_fermi_level": {"−1.5 to 0 eV": 1.07, "−0.3 to 0 eV": 0.97, "0 to 0.3 eV": 1.3, "0 to 1.5 eV": 1.51}, "shares_at_the_fermi_level_percent": {"La 5d": 74, "La 4f": 9, "Al 3p": 6, "the rest": 11}, "states_at_the_fermi_level_per_eV_per_atom_of_its_element": {"La 5d": 1.1, "La 4f": 0.13, "Zn 3d": 0.013, "Al 3p": 0.37}}, "ground_state": {"method": "r²SCAN", "program": "our DFT code", "energy_above_hull_meV_per_atom": 84, "magnetic_order": "none"}, "notes_on_the_results": {"notes": ["Within 1.5 eV of the Fermi level the density of states, per eV and atom and averaged over about 0.1 eV, is highest (2.03) at the upper end of that range. Within 1.5 eV of the Fermi level it is lowest (0.83) at −1.10 eV."]}, "run_times": {"this_property": ["Our DFT code, r²SCAN single point with density of states (11 atoms, 7×7×7 k-mesh, 14×14×14 k-mesh for the density of states): 85 s on 16 vCPUs (AMD EPYC)."]}}